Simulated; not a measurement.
{"material": "C49-TiSi₂ on BeTe(110)", "family": "semiconductors under one contact", "design": {"semiconductor": "BeTe", "face": "(110)", "contact": "C49-TiSi2"}, "name": "C49-TiSi₂ on BeTe(110)", "semiconductor": "BeTe", "semiconductor_face": "(110)", "contact": "C49-TiSi2", "contact_structure": "C49", "contact_space_group": "Cmcm", "spin": "none, so any magnetic order is left out", "terminating_element": null, "segregated_element": null, "method": "Periodic cells of alternating semiconductor and contact, each with two interfaces and its own orientation of the contact, which takes the strain. The learned potential PET-MAD chose each cell's endings and arrangement. Our DFT code then relaxed all but the semiconductor's middle in r²SCAN (PAW, 480 eV). A barrier joins r²SCAN's Fermi level to the bulk's HSE06 band edges through the electrostatic potential in that middle, with spin–orbit coupling in the valence edge. It and the interface energy are means of the cell's two interfaces. The interface energy is against the bulk semiconductor and the strained contact, whose strain energy is the learned potential's, at the chemical potentials given, which are in the middle of any range that is left free, and against the pure element for any added atoms. That with no reservoir has each cell at the potentials that favour it least, of those that the two crystals allow. A relaxation has settled once its forces are under 0.12 eV/Å and the next step promises under 0.03 eV, or once they are under 0.35 eV/Å and two steps have gained under 0.03 eV.", "check_against_measurements": {"summary": "The calculated electron barriers were compared with 84 published values, for cleanly laid metals and a few silicides on 16 semiconductors, and their difference between two semiconductors under one contact was 0.42 eV off (root mean square), or 0.38 eV without two partly finished cases. Diamond, SiC, GaN and ZnO were then set aside, as their barriers had been 0.6 to 1.2 eV off in separate checks of changing the contact, and on the other eleven it was 0.30 eV off, against 0.58 eV for predicting none, with barriers that were 0.16 eV too low on average, and nearly 0.4 eV on ZnS, ZnTe and CdTe. The difference between two contacts on one III–V crystal was worse than predicting none, and so was that between two nitrides or other such compounds on Si or Ge. On Ge, counting a later comparison, six of the seven contacts that were calculated under 0.35 eV measure 0.49 to 0.60. The ordered alloys, InAs, GaSb, AlSb, AlP, BP, BAs, BeTe, CdSe, the polar faces of CdS, compound contacts on any of these but Si and Ge, hole barriers, interface energies and the effect of changing the face are unchecked.", "properties": {"electron barrier": {"bar": "missed, with an error in a change of 0.42 eV, against a bar of 0.40 and 1.50 for predicting no change, once two partly finished cases are counted", "least_change_taken_as_resolved": "0.45 eV"}}, "failed": {"a barrier's change between two contacts on one III–V crystal": "an error in a change of 0.22 eV, against a bar of 0.40 and 0.17 for predicting no change", "a barrier's change between two nitrides or other such compounds on Si or Ge": "an error in a change of 0.36 eV, against a bar of 0.40 and 0.26 for predicting no change"}}, "notes": ["every interface is clean and at 0 K; the search lets the outer 3 to 4 Å of each crystal mix, which for a reactive metal can take up most or all of the contact, as that may be only 11 Å thick", "the search is short and can miss the lowest arrangement, and the barriers have no image lowering or band bending", "the k-mesh is shifted to leave out the zone's centre, so states at a band's very edge aren't sampled; a negative barrier means that the Fermi level lies in the band, and its size is rough", "VASP supplied the band edges' small steps from the k-mesh to the true extrema, and the spin–orbit shift"], "caution": "Some of these results are doubtful; see the notes after them.", "electron_barrier_eV": 1.64, "hole_barrier_eV": 0.76, "hse06_band_gap_eV": 2.41, "interface_energy_J_per_m2": 0.86, "interface_energy_with_no_reservoir_J_per_m2": 1.62, "values_are": "means over the cells", "cells_without_a_result": 0, "barrier_standard_error_eV": 0.1, "barrier_standard_error_is": "from the 0.14 eV by which such a contact's cells usually scatter", "chemical_potentials_against_the_elements_eV": {"Be": -0.47, "Te": -0.47, "Ti": -0.83, "Si": -0.41}, "cells": [{"contact_face": "(001)", "contact_strains_percent": [1.9, -6.8], "area_angstrom2": 45.3, "formula": "Be22Si34Te26Ti21", "electron_barrier_eV": 1.6, "hole_barrier_eV": 0.81, "interface_energy_J_per_m2": 0.74, "k_mesh": [4, 4, 1], "largest_force_eV_per_angstrom": 0.092, "relaxation_settled": true, "thickest_mixed_layer_angstrom": 0.1, "contact_atoms": 55, "contact_atoms_over_3.6_angstrom_from_the_semiconductors": 44, "structure_from_the_learned_potential": {"lattice_angstrom": [[4.002, 5.66, 0.0], [-4.002, 5.66, 0.0], [-0.278, -0.558, 42.47]], "species": ["Si", "Ti", "Ti", "Si", "Si", "Si", "Ti", "Si", "Si", "Ti", "Si", "Si", "Ti", "Te", "Te", "Te", "Te", "Be", "Be", "Be", "Be", "Te", "Te", "Te", "Te", "Be", "Be", "Te", "Te", "Be", "Be", "Te", "Te", "Be", "Be", "Te", "Te", "Be", "Be", "Te", "Te", "Be", "Be", "Te", "Te", "Be", "Be", "Te", "Te", "Be", "Be", "Te", "Te", "Be", "Be", "Be", "Te", "Be", "Te", "Te", "Ti", "Te", "Ti", "Ti", "Si", "Ti", "Si", "Si", "Si", "Si", "Si", "Ti", "Ti", "Ti", "Ti", "Si", "Si", "Si", "Si", "Ti", "Ti", "Si", "Si", "Si", "Si", "Ti", "Ti", "Si", "Si", "Si", "Si", "Ti", "Ti", "Si", "Si", "Si", "Si", "Ti", "Ti", "Si", "Si", "Si", "Si"], "cartesian_positions_angstrom": [[-2.425, 7.038, -15.937], [-1.952, 4.293, -15.932], [0.083, 7.15, -15.899], [2.665, 7.136, -15.884], [0.608, 4.426, -15.808], [-0.439, 9.839, -15.78], [0.109, 2.586, -14.183], [-1.408, 8.33, -14.139], [-3.317, 5.662, -14.088], [2.081, 5.376, -14.02], [-0.861, 5.47, -14.014], [1.634, 8.072, -13.987], [0.013, 7.188, -12.361], [0.288, 4.325, -11.964], [-0.082, 9.986, -11.954], [-1.96, 7.094, -10.095], [1.972, 7.155, -10.052], [-0.015, 11.401, -9.972], [0.03, 5.721, -9.799], [-1.961, 8.468, -8.033], [1.961, 8.494, -8.007], [-0.006, 9.936, -8.014], [0.007, 4.183, -7.965], [-2.001, 7.075, -6.004], [2.001, 7.075, -6.004], [-4.002, 5.66, -6.004], [0.0, 5.66, -6.004], [0.0, 9.905, -4.002], [0.0, 4.245, -4.002], [-2.001, 8.49, -4.002], [-2.001, 2.83, -4.002], [-2.001, 7.075, -2.001], [2.001, 7.075, -2.001], [0.0, 0.0, -2.001], [0.0, 5.66, -2.001], [0.0, 9.905, 0.0], [0.0, 4.245, 0.0], [2.001, 2.83, 0.0], [-2.001, 2.83, 0.0], [-2.001, 7.075, 2.001], [2.001, 7.075, 2.001], [-4.002, 5.66, 2.001], [0.0, 5.66, 2.001], [0.0, 9.905, 4.002], [0.0, 4.245, 4.002], [2.001, 2.83, 4.002], [-2.001, 2.83, 4.002], [-2.001, 7.075, 6.004], [2.001, 7.075, 6.004], [-4.002, 5.66, 6.004], [0.0, 5.66, 6.004], [0.002, 4.14, 7.927], [-0.005, 9.985, 8.082], [-1.925, 8.489, 8.002], [1.92, 8.492, 8.007], [0.022, 5.627, 9.757], [-1.906, 7.108, 10.027], [3.988, 5.835, 10.089], [1.907, 7.141, 10.052], [0.104, 4.123, 11.925], [-0.044, 6.863, 12.23], [0.032, 10.76, 12.41], [-1.612, 5.164, 13.866], [-0.111, 2.01, 13.948], [1.326, 7.857, 14.013], [1.794, 4.909, 14.044], [-1.564, 7.841, 14.032], [0.23, 3.915, 15.67], [2.47, 6.643, 15.782], [-0.692, 9.283, 15.769], [-2.748, 6.386, 15.824], [-0.144, 6.59, 15.865], [-2.214, 3.699, 16.029], [1.814, 4.839, 17.597], [-0.149, 2.033, 17.63], [1.229, 7.613, 17.659], [-0.758, 4.837, 17.664], [0.31, 10.68, 17.658], [-1.651, 7.855, 17.555], [-2.213, 3.763, 19.433], [-0.213, 6.603, 19.442], [2.41, 6.599, 19.427], [0.414, 3.784, 19.428], [-0.734, 9.262, 19.42], [-2.716, 6.449, 19.413], [1.835, 4.848, 21.22], [-0.168, 2.016, 21.214], [1.233, 7.654, 21.217], [-0.774, 4.823, 21.216], [0.342, 10.68, 21.208], [-1.667, 7.844, 21.218], [-2.213, 3.771, 23.01], [-0.214, 6.595, 22.997], [2.4, 6.612, 23.011], [0.399, 3.789, 23.008], [-0.716, 9.275, 23.003], [-2.725, 6.445, 23.018], [1.832, 4.828, 24.81], [-0.172, 2.038, 24.8], [1.215, 7.642, 24.788], [-0.771, 4.83, 24.795], [0.324, 10.67, 24.796], [-1.652, 7.865, 24.79]]}, "structure_relaxed_in_r2scan": {"lattice_angstrom": [[4.002, 5.66, 0.0], [-4.002, 5.66, 0.0], [-0.267, -0.555, 42.523]], "species": ["Si", "Ti", "Ti", "Si", "Si", "Si", "Ti", "Si", "Si", "Ti", "Si", "Si", "Ti", "Te", "Te", "Te", "Te", "Be", "Be", "Be", "Be", "Te", "Te", "Te", "Te", "Be", "Be", "Te", "Te", "Be", "Be", "Te", "Te", "Be", "Be", "Te", "Te", "Be", "Be", "Te", "Te", "Be", "Be", "Te", "Te", "Be", "Be", "Te", "Te", "Be", "Be", "Te", "Te", "Be", "Be", "Be", "Te", "Be", "Te", "Te", "Ti", "Te", "Ti", "Ti", "Si", "Ti", "Si", "Si", "Si", "Si", "Si", "Ti", "Ti", "Ti", "Ti", "Si", "Si", "Si", "Si", "Ti", "Ti", "Si", "Si", "Si", "Si", "Ti", "Ti", "Si", "Si", "Si", "Si", "Ti", "Ti", "Si", "Si", "Si", "Si", "Ti", "Ti", "Si", "Si", "Si", "Si"], "cartesian_positions_angstrom": [[-2.446, 7.024, -15.917], [-1.956, 4.284, -15.932], [0.072, 7.12, -15.914], [2.663, 7.15, -15.878], [0.61, 4.415, -15.808], [-0.444, 9.841, -15.761], [0.102, 2.597, -14.157], [-1.404, 8.334, -14.113], [-3.308, 5.669, -14.06], [2.09, 5.385, -14.039], [-0.83, 5.465, -14.034], [1.608, 8.085, -14.003], [-0.027, 7.154, -12.348], [0.292, 4.334, -11.965], [-0.066, 9.967, -11.934], [-1.966, 7.091, -10.054], [1.982, 7.151, -10.048], [-0.01, 11.396, -9.953], [0.024, 5.761, -9.777], [-1.966, 8.479, -8.024], [1.968, 8.492, -8.011], [-0.004, 9.928, -8.001], [0.006, 4.195, -7.973], [-2.001, 7.075, -6.004], [2.001, 7.075, -6.004], [-4.002, 5.66, -6.004], [0.0, 5.66, -6.004], [0.0, 9.905, -4.002], [0.0, 4.245, -4.002], [-2.001, 8.49, -4.002], [-2.001, 2.83, -4.002], [-2.001, 7.075, -2.001], [2.001, 7.075, -2.001], [0.0, 0.0, -2.001], [0.0, 5.66, -2.001], [0.0, 9.905, 0.0], [0.0, 4.245, 0.0], [2.001, 2.83, 0.0], [-2.001, 2.83, 0.0], [-2.001, 7.075, 2.001], [2.001, 7.075, 2.001], [-4.002, 5.66, 2.001], [0.0, 5.66, 2.001], [0.0, 9.905, 4.002], [0.0, 4.245, 4.002], [2.001, 2.83, 4.002], [-2.001, 2.83, 4.002], [-2.001, 7.075, 6.004], [2.001, 7.075, 6.004], [-4.002, 5.66, 6.004], [0.0, 5.66, 6.004], [0.003, 4.159, 7.936], [-0.004, 9.989, 8.053], [-1.927, 8.507, 7.981], [1.926, 8.508, 7.989], [0.034, 5.647, 9.761], [-1.908, 7.122, 9.991], [3.973, 5.864, 10.028], [1.898, 7.176, 10.022], [0.136, 4.153, 11.916], [-0.106, 6.868, 12.211], [0.023, 10.802, 12.34], [-1.654, 5.114, 13.825], [-0.118, 1.999, 13.951], [1.304, 7.836, 14.014], [1.844, 4.905, 14.042], [-1.563, 7.815, 14.037], [0.248, 3.921, 15.662], [2.441, 6.643, 15.768], [-0.69, 9.263, 15.774], [-2.752, 6.373, 15.784], [-0.15, 6.562, 15.872], [-2.206, 3.682, 16.001], [1.81, 4.848, 17.605], [-0.154, 2.033, 17.618], [1.232, 7.596, 17.662], [-0.766, 4.804, 17.655], [0.32, 10.663, 17.632], [-1.649, 7.834, 17.561], [-2.212, 3.74, 19.45], [-0.208, 6.568, 19.455], [2.425, 6.604, 19.429], [0.409, 3.787, 19.429], [-0.73, 9.248, 19.417], [-2.721, 6.438, 19.413], [1.828, 4.855, 21.241], [-0.174, 2.03, 21.234], [1.229, 7.631, 21.231], [-0.777, 4.8, 21.233], [0.342, 10.661, 21.229], [-1.661, 7.825, 21.227], [-2.213, 3.746, 23.039], [-0.21, 6.57, 23.026], [2.399, 6.621, 23.039], [0.391, 3.793, 23.043], [-0.718, 9.269, 23.042], [-2.723, 6.437, 23.046], [1.821, 4.851, 24.846], [-0.174, 2.036, 24.837], [1.219, 7.626, 24.828], [-0.785, 4.81, 24.839], [0.325, 10.649, 24.847], [-1.647, 7.851, 24.849]]}}, {"contact_face": "(021)", "contact_strains_percent": [7.0, 4.8], "area_angstrom2": 90.6, "formula": "Be47Si53Te54Ti31", "electron_barrier_eV": 1.69, "hole_barrier_eV": 0.72, "interface_energy_J_per_m2": 0.98, "k_mesh": [4, 4, 1], "largest_force_eV_per_angstrom": 0.086, "relaxation_settled": true, "thickest_mixed_layer_angstrom": 0.4, "contact_atoms": 84, "contact_atoms_over_3.6_angstrom_from_the_semiconductors": 59, "structure_from_the_learned_potential": {"lattice_angstrom": [[8.005, 5.66, 0.0], [-8.005, 5.66, 0.0], [3.547, -2.893, 41.512]], "species": ["Si", "Si", "Si", "Si", "Si", "Si", "Si", "Si", "Si", "Si", "Si", "Si", "Ti", "Ti", "Ti", "Ti", "Ti", "Ti", "Si", "Si", "Te", "Ti", "Te", "Be", "Te", "Te", "Te", "Be", "Te", "Te", "Be", "Te", "Te", "Be", "Be", "Be", "Be", "Be", "Be", "Be", "Te", "Te", "Te", "Te", "Te", "Te", "Te", "Te", "Be", "Be", "Be", "Be", "Te", "Te", "Te", "Te", "Be", "Be", "Be", "Be", "Te", "Te", "Te", "Te", "Be", "Be", "Be", "Be", "Te", "Te", "Te", "Te", "Be", "Be", "Be", "Be", "Te", "Te", "Te", "Te", "Be", "Be", "Be", "Be", "Te", "Te", "Te", "Te", "Be", "Be", "Be", "Be", "Te", "Te", "Te", "Te", "Be", "Be", "Be", "Be", "Te", "Te", "Te", "Te", "Be", "Be", "Be", "Be", "Be", "Be", "Be", "Be", "Te", "Te", "Te", "Te", "Te", "Te", "Be", "Te", "Te", "Te", "Si", "Si", "Si", "Ti", "Ti", "Ti", "Ti", "Ti", "Ti", "Si", "Si", "Si", "Si", "Si", "Si", "Si", "Si", "Si", "Si", "Si", "Si", "Ti", "Ti", "Ti", "Ti", "Ti", "Ti", "Si", "Si", "Si", "Si", "Si", "Si", "Si", "Si", "Si", "Si", "Si", "Si", "Ti", "Ti", "Ti", "Ti", "Ti", "Ti", "Si", "Si", "Si", "Si", "Si", "Si", "Si", "Si", "Si", "Si", "Si", "Si", "Ti", "Ti", "Ti", "Ti", "Ti", "Ti"], "cartesian_positions_angstrom": [[0.909, 4.528, -16.85], [0.952, 8.36, -16.802], [0.909, 0.815, -16.782], [-3.883, 6.491, -16.426], [4.211, 8.333, -16.392], [4.133, 4.542, -16.378], [-1.505, 6.536, -15.758], [-1.698, 10.206, -15.359], [1.698, 6.359, -15.314], [1.659, 2.682, -15.265], [-6.23, 4.599, -15.254], [-1.711, 2.638, -15.208], [4.347, 6.403, -14.682], [-3.599, 4.666, -14.684], [-3.683, 8.286, -14.644], [-0.232, 4.664, -14.561], [-0.059, 0.675, -14.391], [-0.018, 8.416, -14.4], [2.68, 8.292, -13.929], [-5.506, 6.588, -13.704], [-1.867, 6.707, -13.175], [1.792, 6.199, -12.837], [4.016, 4.581, -12.394], [2.254, 2.621, -12.108], [-0.238, 10.201, -12.145], [-4.307, 4.481, -11.979], [0.228, 3.993, -11.957], [1.704, 8.761, -11.914], [5.992, 7.204, -10.119], [1.945, 7.092, -10.062], [4.101, 5.747, -10.049], [-5.935, 7.105, -9.947], [-1.972, 7.068, -9.953], [7.946, 5.79, -9.982], [-0.046, 5.592, -9.968], [-3.952, 5.729, -9.845], [-2.002, 2.77, -8.038], [-1.993, 8.496, -7.995], [2.021, 2.863, -7.976], [1.975, 8.552, -7.953], [4.012, 4.278, -8.065], [-0.011, 9.938, -8.036], [-3.996, 4.204, -7.978], [0.003, 4.216, -7.976], [2.001, 7.075, -6.004], [-2.001, 7.075, -6.004], [-2.001, 1.415, -6.004], [2.001, 1.415, -6.004], [-4.002, 5.66, -6.004], [-8.005, 5.66, -6.004], [0.0, 5.66, -6.004], [4.002, 5.66, -6.004], [-4.002, 4.245, -4.002], [0.0, 9.905, -4.002], [0.0, 4.245, -4.002], [4.002, 4.245, -4.002], [-2.001, 8.49, -4.002], [2.001, 2.83, -4.002], [2.001, 8.49, -4.002], [-2.001, 2.83, -4.002], [-2.001, 7.075, -2.001], [2.001, 1.415, -2.001], [2.001, 7.075, -2.001], [-2.001, 1.415, -2.001], [0.0, 0.0, -2.001], [4.002, 5.66, -2.001], [-4.002, 5.66, -2.001], [0.0, 5.66, -2.001], [0.0, 9.905, 0.0], [4.002, 4.245, 0.0], [-4.002, 4.245, 0.0], [0.0, 4.245, 0.0], [2.001, 2.83, 0.0], [-2.001, 2.83, 0.0], [-2.001, 8.49, 0.0], [2.001, 8.49, 0.0], [2.001, 1.415, 2.001], [-2.001, 1.415, 2.001], [-2.001, 7.075, 2.001], [2.001, 7.075, 2.001], [4.002, 5.66, 2.001], [0.0, 5.66, 2.001], [-8.005, 5.66, 2.001], [-4.002, 5.66, 2.001], [4.002, 4.245, 4.002], [0.0, 4.245, 4.002], [0.0, 9.905, 4.002], [-4.002, 4.245, 4.002], [-2.001, 2.83, 4.002], [2.001, 8.49, 4.002], [2.001, 2.83, 4.002], [-2.001, 8.49, 4.002], [-2.001, 1.415, 6.004], [2.001, 7.075, 6.004], [2.001, 1.415, 6.004], [-2.001, 7.075, 6.004], [0.0, 5.66, 6.004], [-4.002, 5.66, 6.004], [4.002, 5.66, 6.004], [0.0, 0.0, 6.004], [4.015, 4.208, 7.992], [-4.002, 4.219, 8.004], [-0.005, 4.246, 8.025], [-0.002, 9.928, 8.039], [1.988, 2.839, 7.973], [-1.952, 8.493, 8.02], [-1.989, 2.809, 8.023], [1.952, 8.45, 8.064], [3.98, 6.017, 9.529], [-4.038, 5.993, 9.566], [-0.062, 0.217, 9.89], [0.074, 5.581, 10.073], [-5.994, 7.174, 9.979], [-1.92, 7.067, 10.102], [5.928, 7.2, 10.072], [1.968, 7.109, 10.132], [-0.019, 10.348, 12.076], [0.163, 3.841, 12.08], [-1.127, 8.216, 12.111], [3.32, 5.474, 13.326], [-4.689, 3.519, 13.328], [-4.779, 7.3, 13.336], [-1.342, 3.642, 14.079], [-1.255, 7.342, 14.089], [6.668, 5.429, 14.184], [1.422, 3.637, 14.669], [-6.606, 5.362, 14.691], [1.429, 7.337, 14.749], [4.916, 7.343, 14.954], [-3.121, 9.194, 14.966], [-3.119, 5.466, 14.968], [-0.419, 1.718, 15.401], [-0.46, 5.474, 15.47], [-0.481, 9.176, 15.506], [-5.285, 7.321, 15.92], [2.707, 5.466, 15.971], [2.707, 9.208, 15.971], [5.058, 5.44, 16.702], [-2.947, 3.572, 16.707], [-2.94, 7.334, 16.715], [0.364, 3.571, 17.086], [0.364, 11.112, 17.087], [0.368, 7.336, 17.115], [3.055, 7.334, 17.721], [3.045, 3.556, 17.7], [-4.96, 5.443, 17.709], [-1.456, 1.672, 17.921], [-1.478, 9.221, 17.975], [-1.472, 5.454, 17.956], [1.185, 1.677, 18.583], [1.183, 9.231, 18.599], [1.188, 5.445, 18.596], [-3.573, 7.331, 18.993], [-3.565, 3.561, 18.988], [4.444, 5.447, 18.985], [-1.263, 7.333, 19.757], [-1.256, 3.556, 19.739], [6.744, 5.457, 19.756], [2.001, 7.342, 20.139], [2.01, 3.564, 20.134], [-6.001, 5.449, 20.138], [4.68, 7.337, 20.759], [-3.331, 9.225, 20.763], [-3.337, 5.438, 20.766], [0.168, 1.672, 21.025], [0.155, 9.219, 21.027], [0.163, 5.447, 21.024], [-5.18, 7.334, 21.668], [2.815, 9.214, 21.676], [2.833, 5.461, 21.66], [-1.933, 7.33, 22.023], [-1.906, 3.558, 22.014], [6.087, 5.455, 22.033], [0.356, 7.347, 22.84], [0.39, 3.568, 22.824], [-7.617, 5.429, 22.83], [3.645, 7.346, 23.204], [3.638, 3.575, 23.18], [-4.392, 5.426, 23.196], [-1.676, 1.687, 23.808], [-1.703, 9.216, 23.802], [-1.694, 5.439, 23.792], [1.792, 1.612, 24.098], [1.78, 9.199, 24.145], [1.796, 5.527, 24.076]]}, "structure_relaxed_in_r2scan": {"lattice_angstrom": [[8.005, 5.66, 0.0], [-8.005, 5.66, 0.0], [3.607, -2.906, 41.545]], "species": ["Si", "Si", "Si", "Si", "Si", "Si", "Si", "Si", "Si", "Si", "Si", "Si", "Ti", "Ti", "Ti", "Ti", "Ti", "Ti", "Si", "Si", "Te", "Ti", "Te", "Be", "Te", "Te", "Te", "Be", "Te", "Te", "Be", "Te", "Te", "Be", "Be", "Be", "Be", "Be", "Be", "Be", "Te", "Te", "Te", "Te", "Te", "Te", "Te", "Te", "Be", "Be", "Be", "Be", "Te", "Te", "Te", "Te", "Be", "Be", "Be", "Be", "Te", "Te", "Te", "Te", "Be", "Be", "Be", "Be", "Te", "Te", "Te", "Te", "Be", "Be", "Be", "Be", "Te", "Te", "Te", "Te", "Be", "Be", "Be", "Be", "Te", "Te", "Te", "Te", "Be", "Be", "Be", "Be", "Te", "Te", "Te", "Te", "Be", "Be", "Be", "Be", "Te", "Te", "Te", "Te", "Be", "Be", "Be", "Be", "Be", "Be", "Be", "Be", "Te", "Te", "Te", "Te", "Te", "Te", "Be", "Te", "Te", "Te", "Si", "Si", "Si", "Ti", "Ti", "Ti", "Ti", "Ti", "Ti", "Si", "Si", "Si", "Si", "Si", "Si", "Si", "Si", "Si", "Si", "Si", "Si", "Ti", "Ti", "Ti", "Ti", "Ti", "Ti", "Si", "Si", "Si", "Si", "Si", "Si", "Si", "Si", "Si", "Si", "Si", "Si", "Ti", "Ti", "Ti", "Ti", "Ti", "Ti", "Si", "Si", "Si", "Si", "Si", "Si", "Si", "Si", "Si", "Si", "Si", "Si", "Ti", "Ti", "Ti", "Ti", "Ti", "Ti"], "cartesian_positions_angstrom": [[0.906, 4.546, -16.844], [0.942, 8.379, -16.798], [0.921, 0.823, -16.796], [-3.879, 6.492, -16.43], [4.184, 8.364, -16.402], [4.134, 4.567, -16.405], [-1.489, 6.538, -15.789], [-1.72, 10.222, -15.361], [1.678, 6.371, -15.306], [1.682, 2.683, -15.276], [-6.24, 4.61, -15.214], [-1.726, 2.654, -15.285], [4.323, 6.45, -14.7], [-3.629, 4.656, -14.663], [-3.687, 8.318, -14.676], [-0.228, 4.682, -14.562], [-0.033, 0.683, -14.413], [-0.045, 8.405, -14.425], [2.661, 8.278, -13.922], [-5.498, 6.641, -13.711], [-1.902, 6.695, -13.206], [1.841, 6.155, -12.825], [4.064, 4.608, -12.376], [2.263, 2.618, -12.085], [-0.198, 10.182, -12.133], [-4.19, 4.348, -11.932], [0.216, 4.003, -11.95], [1.741, 8.756, -11.894], [5.991, 7.189, -10.1], [1.93, 7.098, -10.053], [4.087, 5.747, -10.045], [-5.944, 7.105, -9.939], [-1.98, 7.05, -9.947], [7.952, 5.788, -9.975], [-0.049, 5.587, -9.959], [-3.976, 5.723, -9.869], [-2.006, 2.778, -8.035], [-1.992, 8.488, -8.0], [2.017, 2.859, -7.976], [1.978, 8.554, -7.944], [4.008, 4.273, -8.06], [-0.011, 9.932, -8.03], [-4.001, 4.211, -7.98], [0.003, 4.216, -7.971], [2.001, 7.075, -6.004], [-2.001, 7.075, -6.004], [-2.001, 1.415, -6.004], [2.001, 1.415, -6.004], [-4.002, 5.66, -6.004], [-8.005, 5.66, -6.004], [0.0, 5.66, -6.004], [4.002, 5.66, -6.004], [-4.002, 4.245, -4.002], [0.0, 9.905, -4.002], [0.0, 4.245, -4.002], [4.002, 4.245, -4.002], [-2.001, 8.49, -4.002], [2.001, 2.83, -4.002], [2.001, 8.49, -4.002], [-2.001, 2.83, -4.002], [-2.001, 7.075, -2.001], [2.001, 1.415, -2.001], [2.001, 7.075, -2.001], [-2.001, 1.415, -2.001], [0.0, 0.0, -2.001], [4.002, 5.66, -2.001], [-4.002, 5.66, -2.001], [0.0, 5.66, -2.001], [0.0, 9.905, 0.0], [4.002, 4.245, 0.0], [-4.002, 4.245, 0.0], [0.0, 4.245, 0.0], [2.001, 2.83, 0.0], [-2.001, 2.83, 0.0], [-2.001, 8.49, 0.0], [2.001, 8.49, 0.0], [2.001, 1.415, 2.001], [-2.001, 1.415, 2.001], [-2.001, 7.075, 2.001], [2.001, 7.075, 2.001], [4.002, 5.66, 2.001], [0.0, 5.66, 2.001], [-8.005, 5.66, 2.001], [-4.002, 5.66, 2.001], [4.002, 4.245, 4.002], [0.0, 4.245, 4.002], [0.0, 9.905, 4.002], [-4.002, 4.245, 4.002], [-2.001, 2.83, 4.002], [2.001, 8.49, 4.002], [2.001, 2.83, 4.002], [-2.001, 8.49, 4.002], [-2.001, 1.415, 6.004], [2.001, 7.075, 6.004], [2.001, 1.415, 6.004], [-2.001, 7.075, 6.004], [0.0, 5.66, 6.004], [-4.002, 5.66, 6.004], [4.002, 5.66, 6.004], [0.0, 0.0, 6.004], [4.004, 4.205, 7.991], [-4.012, 4.221, 7.995], [-0.009, 4.241, 8.021], [-0.005, 9.928, 8.032], [1.98, 2.834, 7.978], [-1.956, 8.497, 8.017], [-1.998, 2.816, 8.016], [1.946, 8.455, 8.057], [3.96, 6.02, 9.517], [-4.041, 5.982, 9.572], [-0.092, 0.225, 9.881], [0.057, 5.571, 10.087], [-6.003, 7.16, 9.982], [-1.933, 7.065, 10.09], [5.901, 7.204, 10.052], [1.948, 7.11, 10.109], [-0.06, 10.362, 12.055], [0.107, 3.803, 12.044], [-1.149, 8.212, 12.097], [3.277, 5.498, 13.343], [-4.732, 3.506, 13.345], [-4.758, 7.3, 13.344], [-1.366, 3.65, 14.071], [-1.284, 7.341, 14.08], [6.644, 5.433, 14.166], [1.379, 3.626, 14.679], [-6.641, 5.382, 14.702], [1.405, 7.333, 14.767], [4.904, 7.346, 14.94], [-3.135, 9.193, 14.971], [-3.13, 5.474, 14.973], [-0.445, 1.723, 15.352], [-0.47, 5.471, 15.431], [-0.487, 9.193, 15.464], [-5.32, 7.326, 15.926], [2.7, 5.448, 15.966], [2.691, 9.226, 15.962], [5.043, 5.442, 16.692], [-2.965, 3.572, 16.696], [-2.962, 7.34, 16.71], [0.354, 3.566, 17.063], [0.353, 11.111, 17.066], [0.346, 7.333, 17.104], [3.061, 7.338, 17.705], [3.046, 3.56, 17.702], [-4.949, 5.447, 17.708], [-1.456, 1.677, 17.911], [-1.471, 9.227, 17.963], [-1.474, 5.451, 17.948], [1.21, 1.679, 18.571], [1.21, 9.235, 18.587], [1.21, 5.444, 18.589], [-3.558, 7.335, 18.99], [-3.543, 3.562, 18.986], [4.469, 5.452, 18.982], [-1.258, 7.337, 19.758], [-1.247, 3.555, 19.748], [6.759, 5.461, 19.754], [2.008, 7.336, 20.137], [2.012, 3.562, 20.136], [-5.992, 5.447, 20.136], [4.706, 7.34, 20.764], [-3.309, 9.231, 20.765], [-3.309, 5.444, 20.766], [0.196, 1.668, 21.04], [0.18, 9.224, 21.035], [0.183, 5.452, 21.035], [-5.134, 7.333, 21.676], [2.862, 9.216, 21.687], [2.872, 5.457, 21.674], [-1.889, 7.344, 22.032], [-1.869, 3.557, 22.031], [6.13, 5.454, 22.039], [0.381, 7.357, 22.855], [0.416, 3.56, 22.84], [-7.592, 5.437, 22.846], [3.671, 7.346, 23.239], [3.653, 3.567, 23.211], [-4.362, 5.42, 23.212], [-1.634, 1.678, 23.844], [-1.669, 9.226, 23.828], [-1.663, 5.454, 23.798], [1.84, 1.601, 24.103], [1.828, 9.213, 24.162], [1.825, 5.524, 24.093]]}}], "notes_on_the_results": {"notes": ["in cells 1 and 2 the two interfaces together are rich in the semiconductor's anions, as the search could choose among a face's endings and add atoms; a real contact with fewer to draw on could have another barrier", "the search could add or remove atoms at the chemical potentials given, as if from a reservoir, and the interface energy includes what that gained; had the two crystals been their only source, with pure elements left over, the same cells would give 1.62 J/m², or less if those elements reacted in turn"]}, "run_times": ["structure search with the learned potential PET-MAD, 2 runs (103 to 185 atoms): 515 to 999 s each on 16 vCPUs (AMD EPYC).", "r²SCAN relaxation in our DFT code, 2 runs (103 to 185 atoms): 55 to 280 s each on 16 vCPUs (AMD EPYC, Intel Xeon).", "r²SCAN single point in our DFT code (103 atoms): 625 s on 16 vCPUs (Intel Xeon).", "r²SCAN single point in our DFT code (185 atoms): 161 s on 60 vCPUs (AMD EPYC)."]}